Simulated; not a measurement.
{"formula": "LiPd2Al4", "space_group": "R-3m", "property": "optical response and colour of a metal", "method": {"name": "r²SCAN", "program": "dft", "known_error": "In our tests on 21 metals, its reflectance near 633 nm missed the measured one by 4 percentage points in the median, but by 19 to 28 in copper, TiN and AuAl₂, and in an earlier test by 38 in VN."}, "notes": ["The spectrum is that of independent particles, without local fields or spin–orbit coupling. The free electrons' damping isn't calculated, but taken as 0.1 eV. The transitions between bands are smeared by 0.1 eV, and their lifetimes, which would smooth peaks and dips, are left out.", "A reflectance is a flat surface's at normal incidence, and the colour is that of its mirror reflection in daylight. They and ε are means over polarisations. The film is free-standing and has that mean ε, and the sunlight is AM1.5G. The sphere is far smaller than the wavelength, and a value for a range is a mean over photon energy. The dip is the lowest clear local minimum from 390 to 750 nm, and its place is only rough.", "The lowest plasmon is taken as the first energy at which ε₁ rises through zero with an ε₂ under 2, or under 5 if that zero is sharp. The strongest peak of energy loss can lie far higher."], "values": {"unscreened_plasma_energy_of_free_electrons_eV": 7.76, "least_unscreened_plasma_energy_over_polarisations_eV": 7.49, "polarisation_of_plasmon_and_onset": "none, as they are those of the mean ε", "lowest_plasmon_eV": 2.39, "interband_onset_eV": null, "width_of_clear_window_above_plasmon_eV": 0.0, "reflectance_percent": {"450 nm": 30, "550 nm": 52, "633 nm": 85, "650 nm": 86}, "permittivity_at_633_nm": {"ε1": -9.0, "ε2": 2.6}, "dip_in_reflectance": {"wavelength_nm": 500, "reflectance_percent": 21}, "interband_ε2": {"0.5 eV": 41, "0.75 eV": 19, "1 eV": 7.7, "1.25 eV": 3.8, "1.5 eV": 2.7, "2 eV": 1.8, "3 eV": 12, "5 eV": 5.8}, "plasmonic_quality_−ε1/ε2_at_633_nm": 3.5, "colour_CIELAB": {"L*": 79, "a*": 26, "b*": 30, "C*": 39}, "sunlight_absorbed_by_an_opaque_piece_percent": 25, "daylight_through_a_10_nm_film_percent": 70, "width_of_hyperbolic_range_eV": 0.0, "absorption_of_a_small_sphere_in_water_um2_per_um3": {"400 to 700 nm": 30, "700 to 1350 nm": 1.5}, "mean_interband_ε2_from_800_to_2500_nm": 12}, "structure": {"cell": {"a": 4.251, "c": 20.533}, "sites": [["Li", "3a", 0, 0, 0], ["Pd", "6c", 0, 0, 0.2527], ["Al", "6c", 0, 0, 0.1291], ["Al", "6c", 0, 0, 0.3826]], "relaxed_in": "r²SCAN", "starting_structure": "a guess, made by putting other elements into another crystal's structure, and relaxing or resizing it with learned potentials"}, "ground_state": {"method": "r²SCAN", "program": "dft", "energy_above_hull_meV_per_atom": 0, "magnetic_order": "none"}, "notes_on_the_results": {"notes": ["The free electrons' plasma energy is 7.76 eV (7.9 across c and 7.5 along c). With the transitions between bands, the lowest plasmon lies at 2.39 eV, where the mean ε₁ rises through zero and ε₂, with the free electrons' part, is 3.2. With such a loss a zero counts only if its width is under a fifth of its energy, and this one's width is 0.36 eV. By axis, the lowest plasmons are: 2.37 eV across c and 2.44 eV along c.", "Up to 8 eV, the mean ε₂ of the transitions between bands has a local peak of 13 at 3.2 eV. It is already over 1 at 0.3 eV, the lowest energy that is looked at, so no onset is given. It is over 1 at the plasmon, so no clear window, in which it would stay under 1, opens there.", "At 633 nm, depending on the polarisation, it reflects 86% across c and 83% along c, a contrast of 3 points.", "Between 0.5 and 5 eV, a small sphere of it in water absorbs with its most prominent peak at 2.20 eV, where its cross-section for each volume is 98 μm² per μm³ and ε is −3.5 + 2.2i for the polarisation that absorbs most. The sphere's plasmon needs ε₁ near −3.5 and a small ε₂.", "From 3.41 eV to 3.50 eV, ε₁ is negative for one polarisation and positive for another. But to count as hyperbolic it has to be larger in size than ε₂ in both, and no such range is 0.05 eV wide. Within that stretch it comes nearest at 3.44 eV, where ε is 0.24 + 12i across c and −0.28 + 13i along c."]}, "run_times": {"this_property": ["r²SCAN single point with independent-particle optics (7 atoms, 500 k-points, 70 bands, k·p interpolation between the k-points): 65 s on 4 vCPUs (Intel Xeon)."]}}